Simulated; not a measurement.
{"formula": "Sr2Ag3In4Ge", "space_group": "P-4m2", "property": "orbital make-up of the electronic states", "method": {"name": "r²SCAN, with Löwdin's projections of the states", "program": "our DFT code", "known_error": "In our tests on 61 crystals, our DFT code and VASP agreed within 0.05 eV on a centre and 1 point on a share nine times in ten, but another choice of orbitals often changes a share by 10 to 60% of itself, and typically moves a centre by 0.1 eV, or by 0.3 for an early metal's d and 0.7 for a metal's p."}, "notes": ["Our DFT code projects the states on free atoms' orbitals, made orthogonal by Löwdin's method, and our own script averages over energy, so counts and shares are approximate.", "A shell's centre is the mean energy of the middle 80% of its filled states, over all its element's atoms, and its marks are the means around their 10% and 90% points. Its count includes its share of the bonds, so a formally empty shell has one too.", "Energies are from the Fermi level, and states are counted down to −12 eV, or −17 for In 5s, In 5p, Ge 4s and Ge 4p. A shell may have gaps between its marks, so its centre is a mean and needn't be a level. Weight in a distant band can pull a mark far out, and the centre too.", "Densities of states are of both spins, and are converged to about 5%, except beside narrow peaks and in dips. Those at the Fermi level are averaged over about 0.1 eV, so beside a steep edge they take in its tail.", "The rest of the states lies in shells that aren't named, such as most elements' outer s, or in no orbital, as between the atoms. Most metals' empty p shells aren't projected on, so their neighbours' counts and shares take in part of that weight.", "The empty d shell of Sr is projected on for the shares, and not for the counts.", "The d shell of Sr is wide enough to take in part of the neighbours' states, so its weight at the Fermi level can be too high.", "These states are calculated without spin–orbit coupling, which would split In 5p."], "structure": {"cell": {"a": 4.599, "c": 11.963}, "sites": [["Sr", "2g", 0, 0.5, 0.2488], ["Ag", "1a", 0, 0, 0], ["Ag", "2g", 0, 0.5, 0.6389], ["In", "1c", 0.5, 0.5, 0.5], ["In", "1d", 0, 0, 0.5], ["In", "2g", 0, 0.5, 0.8663], ["Ge", "1b", 0.5, 0.5, 0]], "relaxed_in": "r²SCAN", "starting_structure": "a calculated one from the Alexandria database"}, "values": {"filled_shells": {"Ag 4d": {"electrons_per_atom": 9.8, "centre_eV": -5.13, "lower_mark_eV": -5.7, "upper_mark_eV": -4.4}, "In 5s": {"electrons_per_atom": 1.4, "centre_eV": -5.49, "lower_mark_eV": -8.3, "upper_mark_eV": -1.6}, "In 5p": {"electrons_per_atom": 2.5, "centre_eV": -2.48, "lower_mark_eV": -6.6, "upper_mark_eV": -0.4}, "Ge 4s": {"electrons_per_atom": 1.5, "centre_eV": -8.31, "lower_mark_eV": -10.0, "upper_mark_eV": -3.1}, "Ge 4p": {"electrons_per_atom": 3.0, "centre_eV": -3.03, "lower_mark_eV": -6.7, "upper_mark_eV": -0.7}}, "states_at_the_fermi_level_per_eV_per_atom": 0.4, "mean_states_per_eV_per_atom_in_ranges_from_the_fermi_level": {"−1.5 to 0 eV": 0.42, "−0.3 to 0 eV": 0.4, "0 to 0.3 eV": 0.4, "0 to 1.5 eV": 0.33}, "shares_at_the_fermi_level_percent": {"In 5p": 49, "Sr 4d": 22, "Ge 4p": 7, "In 5s": 5, "Ag 4d": 4, "Ge 4s": 2, "the rest": 10}, "states_at_the_fermi_level_per_eV_per_atom_of_its_element": {"Sr 4d": 0.44, "Ag 4d": 0.057, "In 5s": 0.055, "In 5p": 0.49, "Ge 4s": 0.078, "Ge 4p": 0.3}}, "ground_state": {"method": "r²SCAN", "program": "our DFT code", "energy_above_hull_meV_per_atom": 53, "magnetic_order": "none"}, "notes_on_the_results": {"notes": ["Within 1.5 eV of the Fermi level the density of states, per eV and atom and averaged over about 0.1 eV, is highest (0.51) at −0.60 eV. Within 1.5 eV of the Fermi level it is lowest (0.23) at the upper end of that range."]}, "run_times": {"this_property": ["Our DFT code, r²SCAN single point with density of states, 2 runs (10 atoms, 192 k-points, 1,176-point k-mesh for the density of states): 32 to 34 s each on 16 vCPUs (AMD EPYC).", "Of these, the runs added for the analysis of the shells (methods run: r²SCAN) used 9.1 vCPU-minutes.", "Of these, the runs added for the analysis of the Fermi level (methods run: r²SCAN) used 8.5 vCPU-minutes.", "A calculation may also rest on runs that weren't added for it."]}}